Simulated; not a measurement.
{"formula": "RbKTl2O2", "space_group": "Cm", "property": "orbital make-up of the electronic states", "method": {"name": "r²SCAN, with Löwdin's projections of the states", "program": "our DFT code", "known_error": "In our tests on 61 crystals, our DFT code and VASP agreed within 0.05 eV on a centre and 1 point on a share nine times in ten, but another choice of orbitals often changes a share by 10 to 60% of itself, and typically moves a centre by 0.1 eV, or by 0.3 for an early metal's d and 0.7 for a metal's p."}, "notes": ["Our DFT code projects the states on free atoms' orbitals, made orthogonal by Löwdin's method, and our own script averages over energy, so counts and shares are approximate.", "A shell's centre is the mean energy of the middle 80% of its filled states, over all its element's atoms, and its marks are the means around their 10% and 90% points. Its count includes its share of the bonds, so a formally empty shell has one too.", "What a shell has below the lowest energy that is counted, as in the 2s bands of N, O and F, is left out, so its count can be short.", "Energies are from the valence-band top, and states are counted down to −12 eV, or −17 for Rb 4p, K 3p and Tl 6s. A shell may have gaps between its marks, so its centre is a mean and needn't be a level. Weight in a distant band can pull a mark far out, and the centre too.", "The shares of the highest filled and the lowest empty state are means over any states that are degenerate with them. Those within 0.3 eV can differ, since a flatter band nearby can outweigh that state.", "The rest of the states lies in shells that aren't named, such as most elements' outer s, or in no orbital, as between the atoms. Most metals' empty p shells aren't projected on, so their neighbours' counts and shares take in part of that weight.", "These states are calculated without spin–orbit coupling, which would split Rb 4p and Tl 6p.", "The remaining notes are on the crystal's structure and ground state.", "The gap in r²SCAN is typically 20 to 30% too narrow, by our tests."], "structure": {"cell": {"a": 13.361, "b": 3.657, "c": 6.336, "beta": 106.65}, "sites": [["Rb", "2a", 0, 0, 0], ["K", "2a", 0.2564, 0, 0.6928], ["Tl", "2a", 0.48, 0, 0.491], ["Tl", "2a", 0.7635, 0, 0.1929], ["O", "2a", 0.3709, 0, 0.1298], ["O", "2a", 0.871, 0, 0.556]], "relaxed_in": "r²SCAN", "starting_structure": "a calculated one from the Open Quantum Materials Database"}, "values": {"filled_shells": {"Rb 4p": {"electrons_per_atom": 5.9, "centre_eV": -11.07, "lower_mark_eV": -11.4, "upper_mark_eV": -10.6}, "K 3p": {"electrons_per_atom": 5.9, "centre_eV": -13.78, "lower_mark_eV": -13.9, "upper_mark_eV": -13.7}, "Tl 6s": {"electrons_per_atom": 1.5, "centre_eV": -4.46, "lower_mark_eV": -5.4, "upper_mark_eV": -0.5}, "Tl 6p": {"electrons_per_atom": 1.1, "centre_eV": -1.79, "lower_mark_eV": -5.3, "upper_mark_eV": -0.3}, "O 2p": {"electrons_per_atom": 5.0, "centre_eV": -1.83, "lower_mark_eV": -4.5, "upper_mark_eV": -0.6}}, "shares_within_0.3_eV_of_the_valence_band_top_percent": {"O 2p": 55, "Tl 6s": 22, "Tl 6p": 20, "the rest": 3}, "shares_within_0.3_eV_of_the_conduction_band_bottom_percent": {"Tl 6p": 58, "O 2p": 6, "Tl 6s": 3, "the rest": 33}, "shares_of_the_highest_filled_state_percent": {"O 2p": 55, "Tl 6s": 25, "Tl 6p": 18, "the rest": 2}, "shares_of_the_lowest_empty_state_percent": {"Tl 6p": 59, "O 2p": 4, "Tl 6s": 1, "the rest": 35}}, "ground_state": {"method": "r²SCAN", "program": "our DFT code", "energy_above_hull_meV_per_atom": 4, "magnetic_order": "none"}, "notes_on_the_results": {"notes": ["The highest energy at which Rb 4p holds most of the states is −10.75 eV, with no empty range between that and the next filled states. The highest energy at which K 3p holds most of the states is −13.65 eV, and the next band begins 2.05 eV above that."]}, "run_times": {"this_property": ["Our DFT code, r²SCAN single point with density of states (6 atoms, 196 k-points, 2,304-point k-mesh for the density of states): 59 s on 16 vCPUs (Intel Xeon)."]}}